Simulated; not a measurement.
{"formula": "La2ScPt4Ge3", "space_group": "P-4m2", "property": "Bader charges", "method": {"name": "r²SCAN, with Bader's analysis of the density", "program": "our DFT code", "known_error": "In our tests on over 100 crystals, our DFT code's and VASP's mean charges of an element differed by 0.01 e in the median, and by about 0.3 e at most, in perchlorates, where our DFT code's match a calculation with all the electrons."}, "notes": ["Sites are numbered by element in the order of the structure's list, and are given only where an element's atoms differ by 0.05 e or more.", "A Bader charge is not an oxidation state: in a salt it's usually smaller, and in an alloy it also counts how the atoms share the space.", "Our own script averages the atoms' charges, and gives any maximum of the density on a bond between two like atoms of a non-metal or metalloid to those atoms.", "Electrons between the atoms, as in an electride, count as an atom's unless the density has a maximum there.", "The values leave out spin–orbit coupling."], "structure": {"cell": {"a": 4.332, "c": 10.711}, "sites": [["La", "2g", 0, 0.5, 0.2642], ["Sc", "1a", 0, 0, 0], ["Pt", "1c", 0.5, 0.5, 0.5], ["Pt", "1d", 0, 0, 0.5], ["Pt", "2g", 0, 0.5, 0.8569], ["Ge", "1b", 0.5, 0.5, 0], ["Ge", "2g", 0, 0.5, 0.6255]], "relaxed_in": "r²SCAN", "starting_structure": "a calculated one from the Alexandria database"}, "values": {"mean_charges_e": {"La": 1.62, "Sc": 1.55, "Pt": -1.26, "Ge": 0.09}, "charges_of_unlike_sites_e": {"Pt1": -0.91, "Pt2": -0.91, "Pt3": -1.61, "Ge1": -0.21, "Ge2": 0.24}, "mean_basin_volumes_Å3": {"La": 21.4, "Sc": 11.1, "Pt": 24.2, "Ge": 16.7}}, "ground_state": {"method": "r²SCAN", "program": "our DFT code", "energy_above_hull_meV_per_atom": 76, "magnetic_order": "none"}, "run_times": {"this_property": ["Our DFT code, r²SCAN single point with Bader charges (10 atoms, 432 k-points): 64 s on 4 vCPUs (Intel Xeon)."]}}